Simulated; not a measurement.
{"formula": "ZrNiAuAl", "space_group": "P-3m1", "property": "relaxed structure and formation energy", "method": {"name": "r²SCAN", "program": "our DFT code", "known_error": "On alloys and other crystals with few anions or none in our tests, it missed measured formation enthalpies by 0.05 eV per atom and volumes by 1.5% on average. Its competing phases and elements may have used any of our builds. Put on one zero, their energies agreed within 0.13 meV per atom in nine of ten, but about one magnetic run in fifty ended in another state."}, "notes": ["A learned potential took the relaxation's first steps, and DFT finished it. No distortion of lower symmetry was looked for, except any that an order of spins or orbitals brings, so the crystal may be unstable against one.", "The values with spin–orbit coupling rest on a further run, with no atom moved. All the others leave it out. In our tests on six compounds, our DFT code and VASP differed by 0.01 eV per atom on average in the coupling's effect on the formation energy.", "The hull is built from a list of measured and predicted phases of these elements, in the same method. Most of those were relaxed by a learned potential and then loosely by DFT, which in a few left the potential's cell as it was.", "In our tests the cohesive energies of 22 transition metals missed by 0.4 eV per atom on average, and a compound carries its elements' errors in proportion.", "The states at the Fermi level are averaged over about 0.1 eV.", "A label such as Al1 counts that element's sites, in the structure's order.", "The formation energy is relative to ω-Zr (lower in r²SCAN than its usual form), ferromagnetic fcc Ni, fcc Au and fcc Al.", "Our list of phases has no other structure of this formula, so none was compared."], "values": {"formation_energy_eV_per_atom": -0.637, "energy_above_hull_meV_per_atom": 33, "cohesive_energy_eV_per_atom": 4.98, "band_gap_eV": 0.0, "states_at_fermi_level_per_eV_per_atom": 0.47, "unenhanced_sommerfeld_coefficient_mJ_per_K2_per_mol_of_atoms": 1.11, "density_g_per_cm3": 9.4, "volume_Å3_per_atom": 16.5, "magnetic_order": "none", "formation_energy_with_spin_orbit_eV_per_atom": -0.66, "band_gap_with_spin_orbit_eV": 0.0, "states_at_fermi_level_with_spin_orbit_per_eV_per_atom": 0.48, "dimensions_of_bonding": 3, "is_polar": false, "nearest_neighbours_Å": {"Zr–Ni": 2.53, "Ni–Al": 2.54, "Au–Al": 2.6}, "neighbours": {"Zr": "4 Ni (1 at 2.53 and 3 at 2.76 Å), 4 Au (3 at 2.87 and 1 at 3.13 Å) and 6 Al (3 at 3.11 and 3 at 3.37 Å)", "Ni": "4 Zr (1 at 2.53 and 3 at 2.76 Å), 3 Al at 2.54 Å, 1 Au at 2.73 Å and 3 Ni at 2.77 Å", "Au": "3 Al at 2.60 Å, 1 Ni at 2.73 Å, 4 Zr (3 at 2.87 and 1 at 3.13 Å) and 3 Au at 2.97 Å", "Al1": "6 Ni at 2.54 Å and 6 Zr at 3.11 Å", "Al2": "6 Au at 2.60 Å and 6 Zr at 3.37 Å"}, "lowest_mixture_of_other_formulas": [{"formula": "Zr7Au10", "space_group": "Cmce", "share_of_atoms": 0.354, "formation_energy_eV_per_atom": -0.652, "structure_is_by_analogy": true}, {"formula": "NiAl", "space_group": "Pm-3m", "share_of_atoms": 0.292, "formation_energy_eV_per_atom": -0.676, "structure_is_from": "the Materials Project"}, {"formula": "Zr3NiAu2Al3", "space_group": "P-62m", "share_of_atoms": 0.188, "formation_energy_eV_per_atom": -0.721, "structure_is_from": "OQMD"}, {"formula": "Ni2ZrAl", "space_group": "P6_3/mmc", "share_of_atoms": 0.167, "formation_energy_eV_per_atom": -0.639, "structure_is_from": "OQMD"}], "energy_above_that_mixture_meV_per_atom": 33}, "structure": {"cell": {"a": 4.261, "c": 8.396}, "sites": [["Zr", "2d", "1/3", "2/3", 0.2258], ["Ni", "2d", "1/3", "2/3", 0.9241], ["Au", "2d", "1/3", "2/3", 0.5991], ["Al", "1a", 0, 0, 0], ["Al", "1b", 0, 0, 0.5]], "relaxed_in": "r²SCAN", "before_relaxation": {"source": "a calculated one from the Open Quantum Materials Database", "space_group": "P-3m1", "cell": {"a": 4.294, "c": 8.434}, "sites": [["Zr", "2d", "1/3", "2/3", 0.2263], ["Ni", "2d", "1/3", "2/3", 0.9241], ["Au", "2d", "1/3", "2/3", 0.5996], ["Al", "1a", 0, 0, 0], ["Al", "1b", 0, 0, 0.5]]}}, "notes_on_the_results": {"notes": ["No lower state came from starting with parallel or opposed spins."]}, "run_times": {"relaxation_and_ground_state": ["The learned potential PET-OMat, first guess at the structure, which DFT may not use (8 atoms): 8 s on 4 vCPUs (Intel Xeon).", "Our DFT code, r²SCAN single point, 9 runs (8 atoms): from 7 s (320 k-points, light settings) to 17 s (320 k-points, spin-polarised, light settings) on 4 vCPUs (AMD EPYC), summing to 1.7 min.", "Our DFT code, r²SCAN single point, 4 runs (16 atoms, spin-polarised, light settings): from 9 s (192 k-points) to 19 s (256 k-points) on 16 vCPUs (AMD EPYC), summing to 53 s.", "Our DFT code, r²SCAN relaxation (8 atoms, 375 k-points, 4 steps): 8 s on 16 vCPUs (AMD EPYC).", "Our DFT code, r²SCAN single point with band energies (8 atoms, 405 k-points, bands at 212 k-points): 9 s on 16 vCPUs (AMD EPYC).", "Our DFT code, r²SCAN single point with density of states (8 atoms, 196 k-points, 1,568-point k-mesh for the density of states): 13 s on 4 vCPUs (Intel Xeon).", "Our DFT code, r²SCAN+SOC single point with density of states (8 atoms, 196 k-points, 1,568-point k-mesh for the density of states): 17 s on 16 vCPUs (AMD EPYC).", "Together these used 32 vCPU-minutes."]}}